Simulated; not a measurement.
{"formula": "Hf5Fe4Rh", "space_group": "P4/mmm", "property": "orbital make-up of the electronic states", "method": {"name": "r²SCAN, with Löwdin's projections of the states", "program": "our DFT code", "known_error": "In our tests on 61 crystals, our DFT code and VASP agreed within 0.05 eV on a centre and 1 point on a share nine times in ten, but another choice of orbitals often changes a share by 10 to 60% of itself, and typically moves a centre by 0.1 eV, or by 0.3 for an early metal's d and 0.7 for a metal's p."}, "notes": ["Our DFT code projects the states on free atoms' orbitals, made orthogonal by Löwdin's method, and our own script averages over energy, so counts and shares are approximate.", "A shell's centre is the mean energy of the middle 80% of its filled states, over all its element's atoms, and its marks are the means around their 10% and 90% points. Its count includes its share of the bonds, so a formally empty shell has one too.", "Energies are from the Fermi level, and states are counted down to −12 eV, or −17 for Hf 5d. A shell may have gaps between its marks, so its centre is a mean and needn't be a level. Weight in a distant band can pull a mark far out, and the centre too.", "Densities of states are of both spins, and are converged to about 5%, except beside narrow peaks and in dips. Those at the Fermi level are averaged over about 0.1 eV, so beside a steep edge they take in its tail.", "The rest of the states lies in shells that aren't named, such as most elements' outer s, or in no orbital, as between the atoms. Most metals' empty p shells aren't projected on, so their neighbours' counts and shares take in part of that weight.", "These states are calculated without spin–orbit coupling, which would split Hf 5d.", "The remaining notes are on the crystal's structure and ground state.", "r²SCAN puts the magnetic metals Cr, Fe and Co too low in energy beside many of their compounds, so one that has been made can seem unstable, most of all where that element is among its competing phases.", "r²SCAN can give a metal moments that are too large, or that the real one lacks, and can choose the wrong order."], "structure": {"cell": {"a": 3.18, "c": 15.674}, "sites": [["Hf", "1a", 0, 0, 0], ["Hf", "2g", 0, 0, 0.1969], ["Hf", "2g", 0, 0, 0.3932], ["Fe", "2h", 0.5, 0.5, 0.0995], ["Fe", "2h", 0.5, 0.5, 0.2993], ["Rh", "1d", 0.5, 0.5, 0.5]], "relaxed_in": "r²SCAN", "starting_structure": "a calculated one from the Alexandria database"}, "values": {"filled_shells": {"Hf 5d": {"electrons_per_atom": 3.1, "centre_eV": -2.52, "lower_mark_eV": -4.5, "upper_mark_eV": -0.9}, "Fe 3d": {"electrons_per_atom": 6.9, "centre_eV": -1.67, "lower_mark_eV": -3.1, "upper_mark_eV": -0.7}, "Rh 4d": {"electrons_per_atom": 8.3, "centre_eV": -3.49, "lower_mark_eV": -4.9, "upper_mark_eV": -1.8}}, "states_at_the_fermi_level_per_eV_per_atom": 0.38, "mean_states_per_eV_per_atom_in_ranges_from_the_fermi_level": {"−1.5 to 0 eV": 1.26, "−0.3 to 0 eV": 0.36, "0 to 0.3 eV": 0.49, "0 to 1.5 eV": 0.71}, "shares_at_the_fermi_level_percent": {"Hf 5d": 39, "Fe 3d": 32, "Rh 4d": 11, "the rest": 19}, "states_at_the_fermi_level_per_eV_per_atom_of_its_element": {"Hf 5d": 0.29, "Fe 3d": 0.3, "Rh 4d": 0.41}}, "ground_state": {"method": "r²SCAN", "program": "our DFT code", "energy_above_hull_meV_per_atom": 45, "magnetic_order": "antiferromagnetic"}, "notes_on_the_results": {"notes": ["Within 1.5 eV of the Fermi level the density of states, per eV and atom and averaged over about 0.1 eV, is highest (2.23) at −1.35 eV. It stays above half of that from −2.38 to −0.63 eV, which reaches beyond those 1.5 eV. Within 1.5 eV of the Fermi level it is lowest (0.35) at −0.20 eV."]}, "run_times": {"this_property": ["Our DFT code, r²SCAN single point with density of states (20 atoms, 363 k-points, 1,323-point k-mesh for the density of states, spin-polarised): 4.5 min on 16 vCPUs (Intel Xeon)."]}}